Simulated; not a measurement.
{"formula": "Tl2PaF7", "space_group": "C2/c", "property": "lattice thermal conductivity", "of": {"temperature_K": 300}, "method": {"name": "the phonons' Boltzmann equation by relaxation times, with three-phonon and isotope scattering, and wave-like tunnelling between branches, on forces from r²SCAN", "program": "The DFT code and phono3py 4.13, with our own scripts for the force constants", "known_error": "In our tests near 300 K, some in PBEsol, crystals that were too anharmonic for this method or had imaginary modes came out at 0.3 to 4 times the measured value."}, "notes": ["The crystal is taken as perfectly ordered, and any mixing of its elements on one kind of site, as in a solid solution, would usually lower the conductivity, and greatly if their masses differ widely.", "An element's sites are numbered in the order in which the structure lists them.", "Pa is taken as one isotope, and the defects that radioactive decay leaves in a real crystal, which lower its conductivity, are left out.", "Wavevectors q are in the reciprocal axes of the conventional cell.", "The vibrations are calculated without spin–orbit coupling, which can shift them with such heavy atoms.", "The remaining notes are on the crystal's structure and ground state.", "Few compounds of Pa have been made, so a missing competing phase is likelier than usual.", "Where empty 5f levels set the gap, that in r²SCAN can be far narrower than a hybrid functional's, and we haven't tested it against measurement.", "With spin–orbit coupling a gap in r²SCAN is usually too narrow, so it needn't be nearer the real one than the gap without."], "caution": "Some of these results are doubtful; see the notes after them.", "structure": {"cell": {"a": 14.181, "b": 6.98, "c": 8.171, "beta": 124.7}, "sites": [["Tl", "8f", 0.1706, 0.0077, 0.1021], ["Pa", "4e", 0, 0.4751, 0.25], ["F", "4e", 0, 0.1565, 0.25], ["F", "8f", 0.0718, 0.3717, 0.0777], ["F", "8f", 0.1098, 0.2856, 0.7915], ["F", "8f", 0.1711, 0.3819, 0.4861]], "relaxed_in": "r²SCAN", "starting_structure": "a calculated one from the Alexandria database"}, "values": {"conductivity_W_per_m_K": null}, "ground_state": {"method": "r²SCAN", "program": "dft", "energy_above_hull_meV_per_atom": 0, "magnetic_order": "none"}, "notes_on_the_results": {"notes": ["The conductivity isn't settled, since the fitted force constants give imaginary phonons, among them one of 3i cm⁻¹ at q = (0, 3/5, 0) (in the Brillouin zone of C2/c), with 47% of its kinetic energy on Tl, 33% on F (11% on F2) and 20% on Pa, which may be the fit's error or a real instability.", "With the imaginary modes simply left out, phono3py gives 0.62 W/(m K) at 300 K, as a mean over directions, with principal values from 0.45 to 0.90. That is by relaxation times and tunnelling, and without four-phonon scattering. It may be far off, and counts as no value. In our test in DFT, five real crystals with modes of up to 110i cm⁻¹ came out at 0.3 to 1.9 times their measured conductivities.", "Its harmonic spectrum, by frozen waves, leaves it unsettled whether any mode is imaginary. The lowest came out at 5i cm⁻¹ at q = (0, 2/3, 0)."]}, "run_times": {"this_property": ["Drawing of randomly displaced supercells: 2 s on 4 vCPUs (AMD EPYC).", "r²SCAN single point, 50 runs: from 6 s (100 atoms, 2 k-points) to 36 s (100 atoms, 4 k-points) on 16 vCPUs, summing to 12 min.", "r²SCAN single point, 24 runs: from 20 s (60 atoms, 2 k-points) to 38 s (60 atoms, 4 k-points) on 4 vCPUs (Intel Xeon), summing to 12 min.", "r²SCAN DFPT permittivity and Born charges with their ground state (20 atoms, 30 k-points, 288-point k-mesh for the field's response in a reduced basis): 12 min on 16 vCPUs (Intel Xeon).", "phono3py, harmonic phonons, after a fit of force constants to given forces (20 atoms, 378 q-points): 1.8 min on 16 vCPUs (Intel Xeon).", "phono3py, phonon Boltzmann transport by relaxation times with three-phonon scattering, after a fit of force constants to given forces (20 atoms, 378 q-points): 3.9 min on 16 vCPUs (Intel Xeon).", "Together these used 8.6 vCPU-hours."]}}